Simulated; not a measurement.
{"material": "amorphous SiO₂/largely crystalline HfO₂ with an oxide layer of 50% Mg and 50% Zr", "family": "dipole layers between amorphous silica and largely crystalline hafnia", "design": {"dopant": "Zr", "codopant": "Mg", "share": 50}, "added_cations_1e14_per_cm2": {"Mg": 3.63, "Zr": 3.63}, "method": "Learned potentials made this structure. NEP89 quenched the two films, and PET-MAD relaxed them, and then, with every mass set to 25 u, melted the middle of the stack at 5000 K, held it at 3200 K for 4.5 ps, cooled it to 1400 K in 9 ps and then to 100 K, and relaxed it. r²SCAN at 500 eV (PAW, Γ point, dipole correction) then relaxed it for up to 12 steps, towards 0.12 eV/Å. Atoms tagged 0 stayed where the potentials put them, and those tagged 2 moved as one body. The undoped stacks' and crystalline oxides' values were calculated beforehand in the DFT code, with the same PAW files. A threshold shift is the vacuum step of a blank, which is the same stack with a layer of HfO₂, less this stack's.", "check_against_measurements": "This method missed its check: for six elements, differences between mean shifts were 0.32 V off, where 0.25 was allowed and predicting no change gives 0.44. That supports a large change's direction, and not its size. The other quantities are unchecked. No measured shift was compared for Zr.", "limits": "There is no silicon channel, gate metal or fixed charge, and the layer was put at the interface by hand. The potentials have no explicit long-range electrostatics. PET-MAD's energies favour large dipoles more than r²SCAN's do, so it probably exaggerates differences between layers. The slab's free faces can set its gap. The melt's height is fixed by an assumed volume for each oxide, which the added thickness mostly repeats.", "note": "This is one small glass. Its step scatters from glass to glass by 0.6 to 1.2 V, depending on the layer, so only the mean of many is a prediction. A state's shares are as the DFT code divides it among the atoms, and another division would give other shares.", "zero_of_the_shifts": "The blank only adds HfO₂ to HfO₂, which should shift nothing, yet its vacuum step lies 0.26 ± 0.05 V from that of the stack with no layer, for an unknown cause. So the zero of these shifts is unsure by about that much, and those from the blank were mostly more negative than the measured ones. This layer's mean shift is negative from the blank and positive from the stack with no layer, so the calculation doesn't show which way it moves a threshold.", "threshold_shift_of_all_cells_V": {"mean": -0.186, "standard_error": 0.068, "cells": 127, "mean_from_the_stack_with_no_layer": 0.075}, "r2SCAN": {"vacuum_step_hafnia_less_silica_eV": -1.421, "slab_gap_eV": 4.502, "highest_filled_state_shares": {"Si": 0.0, "O": 0.95, "Hf": 0.04, "Zr": 0.0, "Mg": 0.0}, "lowest_empty_state_shares": {"Si": 0.01, "O": 0.34, "Hf": 0.22, "Zr": 0.43, "Mg": 0.0}, "threshold_shift_V": -0.122, "largest_force_left_eV_per_angstrom": 0.085, "dopants": {"Mg": {"effective_coordination_number": 4.35, "oxygen_bond_angstrom": 2.026, "share_of_its_oxygens_on_Si": 0.39, "share_of_its_oxygens_on_Hf": 0.78}, "Zr": {"effective_coordination_number": 4.05, "oxygen_bond_angstrom": 2.006, "share_of_its_oxygens_on_Si": 0.41, "share_of_its_oxygens_on_Hf": 0.65}}, "Si_O_Si_bridges": 39, "oxygens_on_one_Si": 18, "O_O_bonds": 0}, "structure_from_the_learned_potentials": {"cell_angstrom": [10.5, 10.5, 29.0], "elements": "Si O Si Si Si O O O O Si O O Si O O O O O Si O O Si O O Si Si O Si O Si O O O O Si O O Si O Si O O O Si Si O Si Si Si O Si O O O Si O O O O O O O O Si O O O O O Si O O Hf O Hf O O O O O O Hf O O O Hf Hf O Hf O O Hf Hf Hf O O Hf O Hf O O Hf Hf Hf O Hf O O O Hf O O Hf Hf Hf O O O O O O Hf O O Hf O O O O O O O O O O Hf O O Hf Hf O O O O O Zr O O Zr Zr O Mg O Zr Mg Mg O O O O O Mg O O", "tags": "00001001110001000001110011011001110110111000011011000011100110111100100022121212221221212222211121112112212222112212212112211122222111111211111111111111111111111111", "positions_angstrom": [[8.664, 9.329, 6.389], [10.185, 8.838, 6.328], [7.684, 6.596, 6.242], [7.259, 2.282, 8.668], [8.932, 8.573, 11.363], [2.057, 10.131, 6.31], [5.978, 1.662, 7.875], [2.587, 6.387, 12.015], [4.961, 7.477, 12.122], [2.754, 2.367, 9.245], [9.453, 3.037, 5.396], [3.985, 9.291, 7.786], [4.941, 5.082, 6.416], [10.292, 0.103, 9.413], [10.035, 4.465, 7.645], [1.264, 8.725, 8.374], [8.048, 9.364, 7.91], [1.68, 3.224, 8.442], [7.469, 8.053, 8.709], [3.554, 10.221, 12.8], [3.581, 7.424, 9.824], [2.005, 9.966, 12.442], [6.226, 5.941, 5.899], [8.746, 0.332, 5.779], [5.174, 4.362, 9.371], [3.977, 6.574, 11.198], [8.416, 2.32, 7.553], [9.254, 0.851, 10.437], [4.138, 3.138, 9.476], [5.539, 1.998, 6.329], [4.389, 0.881, 6.058], [0.108, 5.872, 12.824], [10.373, 8.157, 10.594], [7.848, 1.363, 9.859], [3.386, 0.126, 7.1], [2.178, 1.984, 10.711], [0.495, 4.939, 10.038], [2.026, 5.938, 6.263], [8.932, 10.189, 11.514], [4.701, 3.575, 16.63], [6.683, 3.689, 9.308], [6.88, 1.986, 5.406], [7.811, 8.13, 5.641], [4.512, 8.522, 9.087], [0.859, 4.606, 8.559], [10.024, 2.072, 11.152], [1.015, 2.122, 11.805], [1.22, 8.806, 6.753], [0.179, 4.413, 13.524], [4.854, 5.297, 10.667], [9.922, 4.499, 6.016], [8.8, 5.603, 5.62], [1.813, 5.718, 7.864], [5.887, 7.891, 8.568], [9.728, 7.15, 16.613], [1.166, 3.448, 12.679], [8.702, 7.97, 12.805], [4.932, 5.23, 8.019], [3.539, 5.602, 5.797], [1.904, 9.688, 10.818], [1.13, 0.807, 12.788], [0.9, 5.006, 5.5], [4.984, 9.663, 10.167], [0.75, 9.332, 9.754], [7.816, 8.108, 10.285], [8.478, 8.26, 16.575], [4.967, 3.49, 6.105], [1.839, 7.519, 6.01], [1.33, 8.742, 13.235], [8.409, 1.913, 5.982], [7.998, 6.759, 7.857], [3.024, 1.074, 8.343], [6.262, 5.235, 22.078], [7.374, 3.485, 21.788], [4.741, 0.076, 19.457], [10.096, 10.483, 21.59], [6.712, 7.047, 14.652], [7.705, 1.736, 23.602], [8.741, 9.218, 19.356], [4.896, 1.732, 23.554], [10.094, 3.478, 21.586], [3.598, 10.482, 23.177], [3.385, 5.181, 19.746], [2.126, 10.482, 21.785], [7.376, 10.487, 21.789], [2.068, 8.708, 18.331], [1.011, 1.732, 22.067], [5.951, 5.306, 19.792], [1.012, 8.732, 22.07], [2.454, 8.733, 23.6], [2.453, 1.735, 23.593], [8.85, 3.482, 23.175], [1.012, 5.231, 22.068], [5.081, 7.01, 15.674], [3.362, 3.895, 17.54], [9.025, 1.564, 18.858], [6.263, 8.736, 22.076], [5.281, 4.942, 15.992], [10.07, 3.303, 19.492], [3.514, 10.091, 17.733], [4.846, 10.485, 21.594], [4.548, 6.961, 19.5], [1.53, 6.913, 14.045], [8.85, 10.485, 23.177], [7.707, 5.234, 23.604], [4.21, 0.159, 15.986], [10.148, 1.733, 23.547], [4.897, 5.234, 23.553], [2.125, 6.982, 21.786], [6.26, 1.736, 22.078], [3.548, 1.677, 19.44], [4.616, 2.16, 15.849], [3.599, 6.982, 23.178], [3.596, 3.482, 23.177], [10.179, 0.086, 19.43], [10.093, 6.981, 21.586], [4.896, 8.732, 23.55], [0.599, 10.056, 17.587], [2.453, 5.232, 23.599], [9.063, 10.337, 14.777], [6.037, 1.78, 19.968], [8.852, 6.983, 23.178], [7.706, 8.739, 23.604], [0.521, 3.82, 17.741], [4.525, 3.34, 19.55], [6.671, 9.983, 13.239], [4.845, 6.983, 21.594], [10.148, 5.231, 23.543], [4.845, 3.483, 21.595], [2.125, 3.484, 21.782], [10.148, 8.728, 23.546], [3.489, 8.726, 19.767], [5.996, 8.638, 19.908], [0.831, 8.784, 19.918], [5.79, 3.352, 17.882], [7.22, 8.701, 18.256], [0.682, 5.136, 19.91], [7.374, 6.986, 21.794], [9.795, 3.771, 16.122], [1.946, 5.232, 18.32], [0.795, 1.738, 19.993], [5.726, 7.129, 17.702], [6.229, 0.03, 17.946], [3.263, 6.94, 14.91], [9.354, 3.601, 14.006], [7.727, 8.749, 14.386], [8.132, 2.719, 16.313], [2.434, 10.357, 15.29], [7.16, 5.307, 18.056], [5.189, 9.412, 12.09], [0.857, 4.898, 14.956], [7.257, 1.957, 18.139], [2.996, 6.955, 17.911], [0.468, 0.002, 15.573], [0.832, 6.374, 11.099], [9.797, 7.321, 19.662], [8.314, 4.006, 18.874], [8.094, 6.818, 18.825], [0.122, 1.882, 15.62], [0.321, 7.074, 17.879], [0.183, 7.683, 15.397], [8.686, 1.751, 14.667], [8.994, 5.673, 16.507], [5.361, 9.105, 15.557]]}, "structure_after_r2SCAN": {"cell_angstrom": [10.5, 10.5, 29.0], "elements": "Si O Si Si Si O O O O Si O O Si O O O O O Si O O Si O O Si Si O Si O Si O O O O Si O O Si O Si O O O Si Si O Si Si Si O Si O O O Si O O O O O O O O Si O O O O O Si O O Hf O Hf O O O O O O Hf O O O Hf Hf O Hf O O Hf Hf Hf O O Hf O Hf O O Hf Hf Hf O Hf O O O Hf O O Hf Hf Hf O O O O O O Hf O O Hf O O O O O O O O O O Hf O O Hf Hf O O O O O Zr O O Zr Zr O Mg O Zr Mg Mg O O O O O Mg O O", "tags": "00001001110001000001110011011001110110111000011011000011100110111100100022121212221221212222211121112112212222112212212112211122222111111211111111111111111111111111", "positions_angstrom": [[8.664, 9.329, 6.389], [10.185, 8.838, 6.328], [7.684, 6.596, 6.242], [7.259, 2.282, 8.668], [8.965, 8.554, 11.349], [2.057, 10.131, 6.31], [5.978, 1.662, 7.875], [2.666, 6.349, 12.036], [5.018, 7.49, 12.108], [2.759, 2.369, 9.242], [9.453, 3.037, 5.396], [3.985, 9.291, 7.786], [4.941, 5.082, 6.416], [10.324, 0.112, 9.448], [10.035, 4.465, 7.645], [1.264, 8.725, 8.374], [8.048, 9.364, 7.91], [1.68, 3.224, 8.442], [7.469, 8.053, 8.709], [3.648, 10.194, 12.769], [3.596, 7.41, 9.828], [2.096, 9.922, 12.436], [6.226, 5.941, 5.899], [8.746, 0.332, 5.779], [5.184, 4.361, 9.365], [4.035, 6.572, 11.196], [8.416, 2.32, 7.553], [9.273, 0.852, 10.465], [4.137, 3.147, 9.484], [5.539, 1.998, 6.329], [4.389, 0.881, 6.058], [0.222, 5.831, 12.895], [10.405, 8.152, 10.596], [7.881, 1.387, 9.866], [3.386, 0.126, 7.1], [2.186, 1.963, 10.699], [0.504, 4.949, 10.041], [2.026, 5.938, 6.263], [8.913, 10.166, 11.506], [4.955, 3.598, 16.739], [6.686, 3.685, 9.3], [6.88, 1.986, 5.406], [7.811, 8.13, 5.641], [4.512, 8.522, 9.087], [0.859, 4.606, 8.559], [10.048, 2.04, 11.23], [1.064, 2.082, 11.834], [1.22, 8.806, 6.753], [0.317, 4.376, 13.591], [4.909, 5.299, 10.665], [9.922, 4.499, 6.016], [8.8, 5.603, 5.62], [1.813, 5.718, 7.864], [5.887, 7.891, 8.568], [9.969, 7.153, 16.698], [1.262, 3.4, 12.712], [8.814, 7.926, 12.792], [4.932, 5.23, 8.019], [3.539, 5.602, 5.797], [1.95, 9.658, 10.813], [1.216, 0.757, 12.798], [0.9, 5.006, 5.5], [5.004, 9.646, 10.176], [0.776, 9.33, 9.763], [7.834, 8.088, 10.284], [8.729, 8.268, 16.66], [4.967, 3.49, 6.105], [1.839, 7.519, 6.01], [1.477, 8.684, 13.244], [8.409, 1.913, 5.982], [7.998, 6.759, 7.857], [3.024, 1.074, 8.343], [6.563, 5.27, 22.184], [7.675, 3.52, 21.893], [5.026, 0.118, 19.562], [10.396, 10.518, 21.696], [6.854, 7.084, 14.753], [8.006, 1.771, 23.707], [9.027, 9.247, 19.442], [5.197, 1.767, 23.659], [10.395, 3.513, 21.692], [3.899, 10.517, 23.282], [3.666, 5.225, 19.846], [2.427, 10.516, 21.89], [7.677, 10.522, 21.894], [2.346, 8.751, 18.433], [1.312, 1.767, 22.173], [6.24, 5.328, 19.909], [1.313, 8.767, 22.175], [2.755, 8.768, 23.705], [2.754, 1.77, 23.698], [9.151, 3.517, 23.28], [1.313, 5.266, 22.174], [5.244, 7.031, 15.798], [3.617, 3.915, 17.652], [9.306, 1.596, 18.966], [6.564, 8.771, 22.182], [5.516, 4.972, 16.107], [10.356, 3.335, 19.598], [3.726, 10.202, 17.862], [5.147, 10.52, 21.699], [4.83, 6.991, 19.611], [1.72, 6.863, 14.072], [9.15, 10.52, 23.282], [8.008, 5.268, 23.71], [4.357, 0.196, 16.083], [10.449, 1.768, 23.652], [5.198, 5.269, 23.658], [2.425, 7.017, 21.892], [6.561, 1.77, 22.183], [3.846, 1.725, 19.604], [4.848, 2.182, 15.961], [3.9, 7.016, 23.284], [3.897, 3.517, 23.282], [10.459, 0.124, 19.53], [10.394, 7.016, 21.692], [5.197, 8.767, 23.655], [0.844, 10.069, 17.689], [2.754, 5.267, 23.704], [9.23, 10.327, 14.852], [6.337, 1.818, 20.068], [9.153, 7.018, 23.283], [8.007, 8.774, 23.709], [0.784, 3.854, 17.832], [4.811, 3.39, 19.668], [6.772, 9.894, 13.337], [5.146, 7.018, 21.699], [10.449, 5.265, 23.648], [5.146, 3.518, 21.7], [2.426, 3.519, 21.887], [10.449, 8.763, 23.651], [3.784, 8.761, 19.85], [6.29, 8.664, 20.021], [1.129, 8.815, 20.023], [6.052, 3.384, 17.984], [7.492, 8.722, 18.363], [0.984, 5.151, 20.014], [7.675, 7.021, 21.899], [10.03, 3.758, 16.234], [2.221, 5.262, 18.416], [1.079, 1.768, 20.095], [5.997, 7.14, 17.814], [6.509, 0.043, 18.065], [3.443, 6.888, 14.958], [9.515, 3.572, 14.125], [7.937, 8.717, 14.413], [8.356, 2.732, 16.44], [2.604, 10.335, 15.364], [7.427, 5.332, 18.153], [5.305, 9.412, 12.098], [1.055, 4.845, 14.998], [7.526, 1.981, 18.258], [3.27, 6.992, 18.001], [0.642, -0.035, 15.678], [0.877, 6.35, 11.146], [10.063, 7.38, 19.76], [8.61, 4.042, 18.96], [8.366, 6.841, 18.932], [0.307, 1.842, 15.742], [0.571, 7.099, 17.957], [0.4, 7.658, 15.452], [8.858, 1.749, 14.784], [9.228, 5.677, 16.605], [5.439, 9.1, 15.738]]}, "run_times": ["melt and quench of 2 cells with the learned potential PET-MAD, 64 runs (164 atoms): 2,145 to 4,724 s each on 4 vCPUs (AMD EPYC, Intel Xeon).", "r²SCAN relaxation, 127 runs (164 atoms): 98 to 1,416 s each on 16 vCPUs (AMD EPYC, Intel Xeon).", "HSE06 single point, 4 runs (164 atoms): 370 to 740 s each on 16 vCPUs (AMD EPYC, Intel Xeon)."]}